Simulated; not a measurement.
{"material": "amorphous Si₈₂H₁₈ at 2.229 g/cm³", "nominal_atomic_percent": {"H": 18.0, "Si": 82.0}, "how_its_cells_were_made": "Learned potentials (NEPs) cooled 6 melts of about 111 atoms (starting temperature 1900 to 2100 K) at 4.7 to 290 K/ps, at the stated density. Of several coolings of each, the amorphous one of lowest energy was annealed by the learned potential PET-MAD. The amorphous ones were 4 from NEP89 and 2 from the NEP fitted to PBEsol. VASP, in r²SCAN+rVV10 without spin, then relaxed each glass's atoms at 0 K. Springs hindered gas molecules from forming while it was hot. The density is an input. So fast a quench leaves far more dangling bonds than a real film has, and the composition may really crystallise or unmix.", "cell": "Number 6 of 6. One cell's values scatter about the glass's.", "atoms_in_the_cell": {"H": 20, "Si": 91}, "structure": {"method": "A learned potential's quench, last relaxed in r²SCAN+rVV10 by our DFT code.", "cubic_cell_side_angstrom": 12.427, "positions_angstrom": {"H": [[7.09, 1.57, 12.03], [1.12, 5.89, 11.71], [9.91, 8.62, 5.41], [7.33, 9.58, 5.21], [11.99, 11.5, 2.89], [3.78, 5.19, 4.36], [10.02, 4.0, 6.97], [8.58, 10.06, 7.86], [2.65, 6.84, 2.99], [5.11, 10.08, 5.45], [6.64, 1.0, 3.41], [12.39, 1.42, 10.62], [1.69, 7.78, 4.9], [7.5, 8.64, 7.28], [5.24, 0.5, 10.96], [9.25, 8.02, 8.01], [5.89, 3.72, 2.57], [6.04, 11.24, 9.89], [2.52, 5.92, 6.34], [12.13, 4.06, 11.58]], "Si": [[9.38, 5.29, 6.53], [2.89, 11.02, 6.99], [11.82, 4.9, 1.81], [11.24, 8.89, 4.78], [4.44, 6.81, 11.09], [3.1, 6.07, 9.26], [7.41, 11.79, 10.18], [3.09, 0.72, 9.58], [1.78, 4.13, 9.23], [12.28, 8.55, 11.35], [1.98, 10.88, 4.86], [7.33, 8.36, 2.4], [3.84, 5.58, 6.96], [11.53, 2.16, 9.63], [1.67, 0.6, 7.77], [3.93, 3.18, 6.6], [10.97, 8.68, 2.51], [7.24, 10.17, 3.84], [2.93, 4.14, 3.72], [10.36, 11.76, 0.26], [12.0, 10.92, 11.26], [1.65, 11.49, 12.26], [12.37, 9.93, 7.8], [0.35, 7.27, 5.33], [5.96, 2.91, 9.56], [2.08, 9.85, 8.85], [12.02, 5.38, 4.15], [8.8, 11.85, 3.51], [2.12, 0.53, 3.74], [6.04, 0.19, 6.81], [12.12, 4.33, 10.1], [1.11, 6.0, 0.78], [4.89, 12.08, 1.25], [9.27, 1.09, 5.11], [5.69, 6.67, 5.95], [7.5, 0.42, 1.82], [5.63, 1.3, 12.17], [4.94, 10.19, 12.22], [11.76, 0.64, 7.91], [1.39, 7.71, 9.44], [3.23, 11.04, 10.59], [3.73, 8.31, 0.38], [6.86, 4.99, 9.08], [4.7, 5.13, 0.27], [4.68, 3.22, 11.46], [1.85, 2.56, 0.63], [2.76, 4.56, 1.44], [9.91, 5.91, 0.93], [8.88, 10.27, 9.3], [1.7, 2.94, 7.13], [0.41, 8.17, 1.19], [6.36, 7.24, 9.72], [10.33, 5.77, 9.92], [10.2, 6.88, 7.92], [11.43, 0.56, 5.58], [8.25, 8.4, 10.72], [8.09, 4.52, 0.56], [11.03, 11.18, 9.16], [8.08, 11.46, 12.42], [7.15, 9.36, 0.16], [12.37, 7.59, 7.61], [12.1, 2.57, 1.62], [10.67, 10.98, 2.39], [0.16, 1.75, 3.88], [5.17, 11.23, 3.45], [5.6, 0.9, 4.59], [7.96, 1.43, 7.03], [12.2, 10.78, 5.62], [7.12, 5.02, 6.77], [0.92, 3.67, 4.96], [3.85, 7.66, 2.67], [4.72, 1.63, 8.12], [6.08, 8.35, 7.57], [9.53, 2.33, 10.74], [5.16, 10.47, 6.91], [10.27, 1.65, 0.47], [8.5, 2.52, 1.74], [6.88, 3.01, 5.6], [5.84, 6.85, 3.47], [2.65, 0.52, 1.43], [6.27, 5.04, 1.97], [8.72, 3.15, 4.01], [8.56, 4.47, 10.63], [9.71, 5.33, 4.28], [2.54, 2.59, 10.82], [9.27, 7.14, 2.74], [3.7, 2.11, 4.48], [10.24, 7.37, 11.52], [2.06, 9.7, 1.23], [3.27, 9.83, 3.26], [7.84, 1.49, 9.42]]}}, "density": {"method": "It's an input.", "g_per_cm3": 2.23}, "pressure": {"method": "The static pressure at that density, in r²SCAN+rVV10 by our DFT code.", "known_error": "It was within 1.5 GPa of VASP's in 19 films. It depends on the quench, and isn't a prediction of a deposited film's stress.", "gpa": 2.4}, "thermal_conductivity": {"method": "Calculated by the harmonic theory of Allen and Feldman, in r²SCAN+rVV10 without spin, by our plane-wave PAW DFT code. That relaxed the cell's atoms again at its volume, to 0.003 eV/Å, and found its force constants by perturbation theory, at 500 eV and the k-point (¼, ¼, ¼). They were interpolated to 4×4×4 wavevectors, with the long-ranged forces of the Born charges. A mode's diffusivity sums its couplings to the others by the heat flux, and we gave that sum's delta function a Gaussian's standard deviation of 1.2 meV, which is four spacings of the lower half of the modes. The modes have Bose–Einstein statistics, and the structure is frozen at every temperature. Anharmonicity, the long free paths of sound waves, any electrons' heat and a film's interfaces are left out.", "known_error": "It failed its check, and can read far too low. For 17 films of silicon nitride, silicon and carbon at room temperature, it gave a median 0.7 of the measured value, and 0.4 to 1.0 for eight in ten. It told them apart no better than one constant does. Hydrogenated silicon came out at a third of the measured value, and a bulk diamond-like carbon at under a tenth. Three carbon films read 0.8 to 1.5 at room temperature, and 0.4 to 0.9 at 100 K.", "cautions": ["Some of these results are doubtful; see the notes after them."], "at_300_k_w_per_m_k": 0.667, "along_x_y_and_z_at_300_k_w_per_m_k": [0.583, 0.689, 0.728], "by_temperature_w_per_m_k": {"100 K": 0.406, "150 K": 0.526, "200 K": 0.596, "250 K": 0.639, "300 K": 0.667, "400 K": 0.698, "500 K": 0.713, "600 K": 0.722}, "notes_on_the_results": {"cautions": ["In this cell, halving or doubling the Gaussian changes the value at 100 K by 15%."]}}, "dielectric_response": {"method": "Perturbation theory in r²SCAN+rVV10 by our DFT code, on a shifted 2×2×2 mesh, with the ions' part from the harmonic modes at Γ. One soft mode can dominate that part in a cell.", "known_error": "These weren't checked against measurements, and defect levels in a quenched cell's gap can inflate them. In 16 cells the electronic constant was a median 7% above that of a method in VASP, and the static one 11%.", "electronic_dielectric_constant": 14.8, "static_dielectric_constant": 18.5, "mean_born_charges_e": {"H": -0.73, "Si": 0.16}}, "run_times": ["r²SCAN+rVV10 relaxation, perturbation theory with a field and Allen–Feldman sums in our DFT code (111 atoms): 1,540 s on 16 vCPUs (AMD EPYC)."]}